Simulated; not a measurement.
{"formula": "Dy", "space_group": "P6_3/mmc", "property": "relaxed structure and ground state", "method": {"name": "rVV10", "program": "VASP 6.6.1", "in_general": "The crystal is relaxed with density functional theory in VASP, a plane-wave PAW code, using rVV10, a nonlocal van der Waals functional, with spin. DFT starts from a learned potential's guess (PET-MAD or PET-OMat) where that lies near the starting structure, and from the starting structure too where the guess goes far. A few collinear magnetic orders are tried wherever a moment survives, and the relaxation keeps the starting symmetry unless such an order lowers it. All this is at 0 K, for perfectly ordered crystals, without zero-point energy, spin–orbit coupling or a Hubbard U. VASP gives the energies, forces and stresses, and our own optimiser moves the atoms and the cell, with the stress corrected for the finite cutoff.", "caveats": ["Holding 4f in the core can leave false steps in formation energy against La and Lu, which keep it in the valence. We haven't measured them in rVV10. A frozen 4f shell overstates the lanthanides' contraction. In our r²SCAN tests against measured cells, insulators' volumes were typically 2% too large with Pr or Nd and 1 to 2% too small with Dy to Tm, against 0.5% too large with Y, La or Lu.", "Our PAW files hold the 4f electrons of Dy in the core, as those of a trivalent ion, so its 4f moments and levels are left out unless a method treats that shell by name."]}, "notes": ["Dy is calculated as trivalent, with its 4f electrons held in the core, so their moment and levels are left out.", "Holding 4f in the core can leave false steps in formation energy against La and Lu, which keep it in the valence. We haven't measured them in rVV10. A frozen 4f shell overstates the lanthanides' contraction. In our r²SCAN tests against measured cells, insulators' volumes were typically 2% too large with Pr or Nd and 1 to 2% too small with Dy to Tm, against 0.5% too large with Y, La or Lu."], "structure": {"cell": {"a": 3.609, "c": 5.64}, "sites": [["Dy", "2c", "1/3", "2/3", 0.25]], "relaxed_in": "rVV10", "starting_structure": "a measured one from the Crystallography Open Database", "before_relaxation": {"space_group": "P6_3/mmc", "cell": {"a": 3.59, "c": 5.647}, "sites": [["Dy", "2c", "1/3", "2/3", 0.25]]}}, "values": {"volume_Å3_per_atom": 31.82, "density_g_per_cm3": 8.48, "formation_energy_eV_per_atom": 0.0, "band_gap_eV": 0.0, "magnetic_order_without_4f_moments": "none"}, "measured": ["Measured at an unlisted temperature: a = 3.590 Å and c = 5.647 Å (Spedding et al., Acta Crystallographica, 1956; COD 9010993). The relaxed volume is 0.9% larger."], "notes_on_the_results": {"notes": ["Relaxed Dy: space group P6_3/mmc, 2 atoms in the primitive cell, 31.82 Å³ per atom, 8.48 g/cm³", "Neighbours: Dy has 12 Dy (6 at 3.51 and 6 at 3.61 Å) [anticuboctahedron].", "Formation energy: 0.000 eV per atom, from hcp Dy (space group P6_3/mmc).", "Magnetism: no moments. No lower state came from starting with parallel or opposed spins. Dy's 4f moment is left out, since its 4f electrons are held in the core.", "Band gap (rVV10): none, so it is a metal. The density of states at the Fermi level, averaged over about 0.1 eV, is 1.88 per eV per atom."]}, "run_times": {"this_calculation": ["VASP, rVV10 single point, 7 runs (light settings): from 11 s (2 atoms, 847 k-points) to 69 s (4 atoms, 378 k-points, spin-polarised) on 16 vCPUs, summing to 3.4 min.", "The learned potential PET-OMat, finite-difference Hessian to precondition DFT's relaxation, 2 runs (2 atoms): 12 s each on 4 vCPUs (AMD EPYC).", "VASP, rVV10 relaxation, 2 runs (2 atoms, 4 steps): 37 s (847 k-points) and 96 s (2,250 k-points) on 16 vCPUs (AMD EPYC).", "VASP, rVV10 single point with band energies (2 atoms, 847 k-points, bands at 174 k-points): 29 s on 16 vCPUs (Intel Xeon).", "Together these used 99 vCPU-minutes."]}}